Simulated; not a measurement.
{"formula": "BaCaSi", "space_group": "P4/nmm", "property": "orbital make-up of the electronic states", "method": {"name": "r²SCAN, with Löwdin's projections of the states", "program": "our DFT code", "known_error": "In our tests on 61 crystals, our DFT code and VASP agreed within 0.05 eV on a centre and 1 point on a share nine times in ten, but another choice of orbitals often changes a share by 10 to 60% of itself, and typically moves a centre by 0.1 eV, or by 0.3 for an early metal's d and 0.7 for a metal's p."}, "notes": ["Our DFT code projects the states on free atoms' orbitals, made orthogonal by Löwdin's method, and our own script averages over energy, so counts and shares are approximate.", "A shell's centre is the mean energy of the middle 80% of its filled states, over all its element's atoms, and its marks are the means around their 10% and 90% points. Its count includes its share of the bonds, so a formally empty shell has one too.", "Energies are from the valence-band top, and states are counted down to −17 eV. A shell may have gaps between its marks, so its centre is a mean and needn't be a level. Weight in a distant band can pull a mark far out, and the centre too.", "The shares of the highest filled and the lowest empty state are means over any states that are degenerate with them. Those within 0.3 eV can differ, since a flatter band nearby can outweigh that state.", "The rest of the states lies in shells that aren't named, such as most elements' outer s, or in no orbital, as between the atoms. Most metals' empty p shells aren't projected on, so their neighbours' counts and shares take in part of that weight.", "The empty d shells of Ba and Ca are projected on for the shares, and not for the counts.", "The d shells of Ba and Ca are wide enough to take in part of the neighbours' states, so their weight in the filled states can be too high.", "These states are calculated without spin–orbit coupling, which would split Ba 5p."], "caution": "The crystal's structure or ground state is in some doubt; see the notes after the results.", "values": {"filled_shells": {"Ba 5p": {"electrons_per_atom": 6.0, "centre_eV": -13.94, "lower_mark_eV": -14.1, "upper_mark_eV": -13.8}, "Si 3p": {"electrons_per_atom": 4.4, "centre_eV": -0.85, "lower_mark_eV": -1.8, "upper_mark_eV": -0.4}}, "shares_within_0.3_eV_of_the_valence_band_top_percent": {"Si 3p": 70, "Ca 3d": 14, "Ba 5d": 11, "the rest": 5}, "shares_within_0.3_eV_of_the_conduction_band_bottom_percent": {"Ba 5d": 78, "Si 3p": 10, "Ca 3d": 8, "the rest": 4}, "shares_of_the_highest_filled_state_percent": {"Si 3p": 87, "Ba 5d": 3, "Ca 3d": 3, "the rest": 6}, "shares_of_the_lowest_empty_state_percent": {"Ba 5d": 84, "Ca 3d": 11, "the rest": 5}}, "structure": {"origin_choice": 2, "cell": {"a": 5.058, "c": 7.921}, "sites": [["Ba", "2c", 0.25, 0.25, 0.3632], ["Ca", "2a", 0.75, 0.25, 0], ["Si", "2c", 0.25, 0.25, 0.7825]], "relaxed_in": "r²SCAN", "starting_structure": "a calculated one from the Alexandria database"}, "ground_state": {"method": "r²SCAN", "program": "our DFT code", "energy_above_hull_meV_per_atom": 0, "magnetic_order": "none"}, "notes_on_the_results": {"notes": ["The highest energy at which Ba 5p holds most of the states is −13.71 eV, and the next band begins 6.75 eV above that.", "The remaining notes are on the crystal's structure and ground state.", "In r²SCAN, a gap as narrow as this crystal's is often half the real one, or less."]}, "run_times": {"this_property": ["Our DFT code, r²SCAN single point with density of states, 2 runs (6 atoms, 144 k-points, 847-point k-mesh for the density of states): 25 to 28 s each on 4 vCPUs (AMD EPYC).", "Of these, the runs added for the analysis of the shells (methods run: r²SCAN) used 1.7 vCPU-minutes.", "Of these, the runs added for the analysis of the band edges (methods run: r²SCAN) used 1.9 vCPU-minutes.", "A calculation may also rest on runs that weren't added for it."]}}